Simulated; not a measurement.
{"material": "AlN with O on 6.25% of the anion sites and compensating vacancies on 2.08% of the cation sites, stress-free", "wanted": "its permittivity, stiffness and piezoelectric constants", "series": ["Wurtzites with 3 O on anion sites and 1 cation vacancy, in a cell of 48 formula units, stress-free: the host changes", "AlN with 3n O on anion sites and n cation vacancies, in a cell of 48 formula units, stress-free: the number n changes"], "method": "Plane-wave PAW DFT in our DFT code, at 0 K, in a neutral periodic cell of 48 formula units, Al47N45O3, with a smooth cutoff centred at 570 eV (510 in HSE06). Structures were searched with the learned potential PET-MAD, and relaxed on the forces of r²SCAN+rVV10. Vacancies and guest anions are on the lowest sites that a search of the stress-free phase found. The cell's a and c are relaxed, and it keeps its hexagonal shape. Values in r²SCAN, PBEsol, LDA and HSE06 are each relaxed again in that functional, on its own lattice. Gaps are between the last filled and the first empty level on four k-points that include Γ, after a search for lower electronic states. Optical permittivities and Born charges are by perturbation theory, on k-points that our DFT code refines. The ions' harmonic response, the stiffness and the Berry phases are by finite differences on the k-point (¼, ¼, ¼), and in HSE06 on those four points.", "definitions": "Permittivities are relative and at fixed strain, stiffnesses are at fixed field, and piezoelectric constants are the proper ones. All are those of one domain, with no part from moving walls, hopping defects or a change of phase. Axis 3 is c, from a cation to the anion that it bonds along c, and the tensors are averaged about it. d33f = e33/C33 and e31f = e31 − e33·C13/C33 are a clamped film's, kt² = e33²/(e33² + ε₀·ε33·C33), and the sound speed is the longitudinal one at open circuit. The effective polar frequency is that at which one vibration with all the Born charges' strength would give the ions' part of the permittivity. The shifts are means along axis 3, for a field or a strain along it, and linearity is tested only there. Coordinations are Hoppe's effective ones.", "known_errors": ["Mean errors of r²SCAN+rVV10 against measurements at room temperature, with marks that were set beforehand: undoped wurtzites' stiffness, 5% on 15 values (mark 10%); undoped wurtzites' piezoelectric constants, 17% on 6 values (mark 20%); undoped wurtzites' static permittivity, 8% on 5 values (mark 15%); AlScN's stiffness, 5% on 14 values (mark 10%) and 8% on 6 changes with doping (mark 50%); AlScN's piezoelectric constants e, 10% on 11 values (mark 20%) and 22% on 2 changes with doping (mark 50%); AlScN's piezoelectric constants d, 13% on 7 values (mark 30%); d33 in wurtzite alloys other than AlScN, 57% on 4 values (mark 30%), which misses; their gain in d33, 37% on 6 changes with doping (mark 50%); AlN alloys' coupling, 36% on 7 values (mark 30%) and 65% on 2 changes with doping (mark 50%), which misses; AlN alloys' sound speed, 6% on 5 values (mark 7%) and 20% on 3 changes with doping (mark 50%); AlN alloys' static permittivity, 19% on 8 values (mark 20%); wurtzites' optical permittivity, 12% on 11 values (mark 10%) and 37% on 5 changes with doping (mark 50%), which misses.", "For AlN and its alloys alone, the sizes were off by these amounts: static permittivity −35 to +15% (9 values); constants e −13 to +24% (14 values); constants d −22 to +28% (9 values); coupling −4 to +94% (7 values); stiffness −16 to +14% (19 values); optical permittivity −6 to −3% (3 values).", "Most alloys' measured values are films' or resonators', and laboratories differ by up to about half, so that error may not all be the method's. Strained films, GaN's piezoelectric constants and hosts other than AlN, GaN and ZnO weren't checked against measurements.", "Against denser k-meshes, in three alloys, the semilocal permittivities, stiffnesses and e33 moved by 0.2% at most, and the shears' e by under 2%.", "In 8 polar cells VASP, along our DFT code's patterns of shifts, differed on average by 12.6% in the ions' part of ε33, 1.2% in e33 and 0.3% in C33.", "In 12 nitride alloys, the standard deviation between two or three quasi-random arrangements was 0 to 8% in e33, 1 to 12% in d33f and 0 to 5% in ε33."], "phases": {"wurtzite": {"static_permittivity_33": {"r²SCAN+rVV10": 9.19, "r²SCAN": 9.23, "PBEsol": 9.89, "LDA": 9.63, "HSE06": 9.24}, "static_permittivity_11": {"r²SCAN+rVV10": 7.55, "r²SCAN": 7.57, "PBEsol": 8.04, "LDA": 7.85, "HSE06": 7.52}, "optical_permittivity_33": {"r²SCAN+rVV10": 4.26, "r²SCAN": 4.25, "PBEsol": 4.64, "LDA": 4.54, "HSE06": 4.19}, "optical_permittivity_11": {"r²SCAN+rVV10": 4.09, "r²SCAN": 4.07, "PBEsol": 4.43, "LDA": 4.34, "HSE06": 4.02}, "e33_C_per_m2": {"r²SCAN+rVV10": 1.48, "r²SCAN": 1.43, "PBEsol": 1.55, "LDA": 1.6, "HSE06": 1.49}, "e31_C_per_m2": {"r²SCAN+rVV10": -0.64, "r²SCAN": -0.62, "PBEsol": -0.69, "LDA": -0.71, "HSE06": -0.65}, "e15_C_per_m2": {"r²SCAN+rVV10": -0.32, "r²SCAN": -0.31, "PBEsol": -0.35, "LDA": -0.37, "HSE06": -0.33}, "d33_pm_per_V": {"r²SCAN+rVV10": 5.4, "r²SCAN": 5.2, "PBEsol": 6.3, "LDA": 6.3, "HSE06": 5.5}, "d31_pm_per_V": {"r²SCAN+rVV10": -2.3, "r²SCAN": -2.2, "PBEsol": -2.7, "LDA": -2.7, "HSE06": -2.4}, "d15_pm_per_V": {"r²SCAN+rVV10": -2.8, "r²SCAN": -2.6, "PBEsol": -3.3, "LDA": -3.3, "HSE06": -2.8}, "d33f_pm_per_V": {"r²SCAN+rVV10": 4.04, "r²SCAN": 3.92, "PBEsol": 4.63, "LDA": 4.57, "HSE06": 4.13}, "e31f_C_per_m2": {"r²SCAN+rVV10": -1.07, "r²SCAN": -1.03, "PBEsol": -1.17, "LDA": -1.22, "HSE06": -1.1}, "thickness_coupling_kt2_percent": {"r²SCAN+rVV10": 6.8, "r²SCAN": 6.4, "PBEsol": 7.6, "LDA": 7.9, "HSE06": 7.0}, "C33_GPa": {"r²SCAN+rVV10": 365, "r²SCAN": 365, "PBEsol": 335, "LDA": 351, "HSE06": 361}, "C11_GPa": {"r²SCAN+rVV10": 391, "r²SCAN": 389, "PBEsol": 361, "LDA": 378, "HSE06": 389}, "C12_GPa": {"r²SCAN+rVV10": 135, "r²SCAN": 132, "PBEsol": 130, "LDA": 138, "HSE06": 135}, "C13_GPa": {"r²SCAN+rVV10": 105, "r²SCAN": 103, "PBEsol": 104, "LDA": 110, "HSE06": 107}, "C44_GPa": {"r²SCAN+rVV10": 117, "r²SCAN": 118, "PBEsol": 107, "LDA": 111, "HSE06": 118}, "sound_speed_along_c_km_per_s": {"r²SCAN+rVV10": 10.98, "r²SCAN": 10.97, "PBEsol": 10.6, "LDA": 10.74, "HSE06": 10.93}, "gap_eV": {"r²SCAN+rVV10": 3.89, "r²SCAN": 3.89, "PBEsol": 3.19, "LDA": 3.46, "HSE06": 4.64}, "lattice_constants_A": {"r²SCAN+rVV10": [3.104, 4.962], "r²SCAN": [3.108, 4.969], "PBEsol": [3.114, 4.972], "LDA": [3.089, 4.934], "HSE06": [3.106, 4.958]}, "what_explains_them_in_r²SCAN+rVV10": {"c_over_a": 1.599, "mean_u": 0.3824, "least_and_most_buckling_of_a_column_A": [0.43, 0.61], "volume_per_cation_site_A3": 20.7, "density_g_per_cm3": 3.253, "by_element": {"Al": {"coordination": 4.0, "bond_A": 1.882, "bader_charge_e": 2.5, "born_charge_11_33_e": [2.53, 2.68], "shift_against_N_pm_per_MV_per_cm": 0.22, "shift_against_N_pm_per_percent_of_strain": 0.9}, "N": {"coordination": 4.0, "bond_A": 1.886, "bader_charge_e": -2.5, "born_charge_11_33_e": [-2.51, -2.63]}, "O": {"coordination": 3.0, "bond_A": 1.818, "bader_charge_e": -1.75, "born_charge_11_33_e": [-1.99, -2.54], "shift_against_N_pm_per_MV_per_cm": 0.01, "shift_against_N_pm_per_percent_of_strain": -0.41}}, "vacancies'_and_guest_anions'_sites": [{"what": "cation vacancy", "bonded_sites": ["N", "O", "O", "O"]}, {"what": "O", "bonded_sites": ["Al", "Al", "Al", "vacancy"], "nearest_vacancy_A": 1.9}, {"what": "O", "bonded_sites": ["Al", "Al", "Al", "vacancy"], "nearest_vacancy_A": 1.9}, {"what": "O", "bonded_sites": ["Al", "Al", "Al", "vacancy"], "nearest_vacancy_A": 1.9}], "effective_polar_frequency_11_33_per_cm": [679, 602], "ions'_part_of_the_permittivity_33": {"linear": 4.93, "between fields of ±1 MV/cm": 4.93}, "with_the_ions_clamped": {"e33_C_per_m2": -0.42, "C33_GPa": 460}, "ions'_part_of_e33_C_per_m2": {"linear": 1.89, "between strains of ±0.5%": 1.89}}}}, "changes": {"from": "AlN, stress-free", "the wurtzite phase's static permittivity along c": {"r²SCAN+rVV10": 0.04, "r²SCAN": 0.06, "PBEsol": 0.1, "LDA": 0.1, "HSE06": 0.09, "methods_agree_on_the_sign": "too close to tell"}, "the wurtzite phase's e33, in C/m²": {"r²SCAN+rVV10": -0.03, "r²SCAN": -0.03, "PBEsol": -0.04, "LDA": -0.04, "HSE06": -0.04, "methods_agree_on_the_sign": "yes"}, "the wurtzite phase's d33 with its plane clamped, in pm/V": {"r²SCAN+rVV10": 0.12, "r²SCAN": 0.11, "PBEsol": 0.15, "LDA": 0.14, "HSE06": 0.11, "methods_agree_on_the_sign": "yes"}, "the wurtzite phase's thickness coupling kt², in %": {"r²SCAN+rVV10": 0.0, "r²SCAN": 0.0, "PBEsol": 0.0, "LDA": 0.0, "HSE06": -0.1, "methods_agree_on_the_sign": "too close to tell"}, "the wurtzite phase's C33, in GPa": {"r²SCAN+rVV10": -19, "r²SCAN": -19, "PBEsol": -19, "LDA": -20, "HSE06": -20, "methods_agree_on_the_sign": "yes"}}, "r²SCAN+rVV10_structure_of_the_wurtzite_phase": {"cell_A": [[9.312, 0.0, 0.0], [0.0, 10.752, 0.0], [0.0, 0.0, 9.923]], "fractional_positions": {"Al": "0.0000 0.0002 0.9997; 0.1668 0.2497 0.0000; 0.0000 0.1664 0.2499; 0.1664 0.4168 0.2497; 0.0000 0.0000 0.5011; 0.1663 0.2503 0.5005; 0.0000 0.1669 0.7504; 0.1659 0.4170 0.7507; 0.0000 0.5008 0.0000; 0.1682 0.7509 0.9992; 0.0000 0.6672 0.2493; 0.1664 0.9169 0.2506; 0.0000 0.5003 0.4998; 0.1667 0.7501 0.4995; 0.0000 0.6686 0.7499; 0.1668 0.9177 0.7508; 0.3373 0.9980 0.0011; 0.5000 0.2480 0.9994; 0.3328 0.1669 0.2508; 0.5000 0.4164 0.2496; 0.3326 0.0004 0.4987; 0.5000 0.2499 0.4995; 0.3320 0.1667 0.7504; 0.5000 0.4146 0.7500; 0.3339 0.4999 0.9997; 0.5000 0.7539 0.0009; 0.3333 0.6661 0.2506; 0.5000 0.9166 0.2459; 0.3331 0.4995 0.5004; 0.5000 0.7491 0.4987; 0.3339 0.6651 0.7503; 0.6627 0.9980 0.0011; 0.8332 0.2497 0.0000; 0.6671 0.1669 0.2508; 0.8335 0.4168 0.2497; 0.6674 0.0004 0.4987; 0.8337 0.2503 0.5005; 0.6680 0.1667 0.7505; 0.8341 0.4171 0.7507; 0.6661 0.4999 0.9997; 0.8318 0.7509 0.9992; 0.6667 0.6661 0.2506; 0.8336 0.9169 0.2506; 0.6669 0.4995 0.5004; 0.8333 0.7501 0.4994; 0.6661 0.6651 0.7503; 0.8332 0.9177 0.7508", "N": "0.0000 0.9997 0.1909; 0.1665 0.2503 0.1912; 0.0000 0.1664 0.4413; 0.1664 0.4168 0.4409; 0.0000 0.9997 0.6920; 0.1660 0.2510 0.6915; 0.0000 0.1669 0.9412; 0.1665 0.4169 0.9415; 0.0000 0.5006 0.1911; 0.1671 0.7501 0.1907; 0.0000 0.6671 0.4412; 0.1664 0.9164 0.4420; 0.0000 0.5020 0.6911; 0.1700 0.7518 0.6907; 0.0000 0.6680 0.9405; 0.1676 0.9178 0.9399; 0.3311 0.0013 0.1950; 0.5000 0.2496 0.1909; 0.3333 0.1672 0.4421; 0.5000 0.4165 0.4412; 0.5000 0.2459 0.6906; 0.3326 0.1654 0.9397; 0.5000 0.4152 0.9408; 0.3332 0.4997 0.1909; 0.5000 0.7475 0.1949; 0.3328 0.6663 0.4421; 0.5000 0.9165 0.4459; 0.3331 0.4983 0.6914; 0.3348 0.6665 0.9396; 0.5000 0.9166 0.9586; 0.6689 0.0013 0.1950; 0.8335 0.2503 0.1912; 0.6667 0.1672 0.4421; 0.8336 0.4168 0.4409; 0.8340 0.2511 0.6915; 0.6674 0.1654 0.9397; 0.8335 0.4169 0.9415; 0.6668 0.4997 0.1909; 0.8329 0.7501 0.1906; 0.6672 0.6663 0.4421; 0.8336 0.9164 0.4420; 0.6669 0.4984 0.6914; 0.8300 0.7518 0.6907; 0.6652 0.6665 0.9396; 0.8324 0.9178 0.9399", "O": "0.3104 0.0117 0.6812; 0.5000 0.7262 0.6811; 0.6895 0.0117 0.6812"}}, "run_times": ["one phase's search with PET-MAD, and its r²SCAN+rVV10 relaxations in our DFT code, 2 runs (95 atoms): 491 to 1,293 s each on 8 vCPUs (AMD EPYC).", "r²SCAN+rVV10 relaxations and responses to fields and strains, for 1 phase, in our DFT code (95 atoms): 589 s on 16 vCPUs (AMD EPYC).", "the phases relaxed again in r²SCAN, in our DFT code, with steps from PET-MAD (95 atoms): 49 s on 8 vCPUs (AMD EPYC).", "r²SCAN relaxations and responses to fields and strains, for 1 phase, in our DFT code (95 atoms): 489 s on 16 vCPUs (AMD EPYC).", "the phases relaxed again in PBEsol, in our DFT code, with steps from PET-MAD (95 atoms): 43 s on 8 vCPUs (AMD EPYC).", "PBEsol relaxations and responses to fields and strains, for 1 phase, in our DFT code (95 atoms): 844 s on 16 vCPUs (Intel Xeon).", "the phases relaxed again in LDA, in our DFT code, with steps from PET-MAD (95 atoms): 31 s on 8 vCPUs (AMD EPYC).", "LDA relaxations and responses to fields and strains, for 1 phase, in our DFT code (95 atoms): 275 s on 16 vCPUs (AMD EPYC).", "HSE06 relaxations and responses to fields and strains, for 1 phase, in our DFT code (95 atoms): 99 s on one H200."]}